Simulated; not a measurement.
{"material": "amorphous Zr₆₁Ta₃₃Nb₆ oxide", "family": "optical oxide films and glasses", "design": {"base": "Zr", "second": "Nb", "second_percent": 6, "third": "Ta", "third_percent": 33, "fourth": null, "fourth_percent": 0}, "nominal_atomic_percent": {"Nb": 1.88, "O": 68.7, "Ta": 10.33, "Zr": 19.09}, "method": "One cell of this glass, which learned potentials quenched from the melt and DFT then relaxed. One cell's values scatter about the glass's. Springs kept the hot anions from pairing. So fast a quench leaves more disorder than a real glass has, and the composition may really crystallise or unmix. VASP then calculated the cells in r²SCAN+rVV10 at one k-point, without spin. A cell counts as relaxed if no force is over 0.15 eV/Å. A learned potential proposes how the ions follow a strain or a field, and directions in which it slides are pinned. That can leave one cell's modulus a fifth too high. The moduli are Voigt's averages, an upper bound. Neighbours are counted within 1.32 times the cation's usual distance to its three nearest anions, and their means are over the cations. The mean bond length averages each kind of bond's median. The formation energy is from the elements' crystals and molecules, whose runs had their own cutoff and k-meshes, with no correction. The electrons' responses are plain r²SCAN's. The spectrum is of independent electrons on a finer mesh, with the empty bands raised by HSE06's shift. Tauc's line is fitted where α is 30,000 to 200,000 per cm, and no gap is given where it ends well below the cells' lowest transitions. The index is at 633 nm, from ε∞ in a finite field, with that spectrum's dispersion.", "check_against_measurements": {"summary": "Against measurements on dense films and bulk glasses of oxides and oxynitrides, this method's mean error, and its root-mean-square error in a change, were: density 1% low and 5% (45 cases); Young's modulus 18% low and 21% (29 cases); index 1% high and 3% (34 cases); dielectric constant κ 3% low and 37% (76 cases); Tauc gap 13% low and 23% (31 cases, and 1 with no value). Over amorphous materials of all sorts, they were 1% high and 2% for 50 bond lengths, and 1% high and 13% for 53 coordination numbers. No formation energy or thermal conductivity was compared.", "properties": {"density": {"bar": "met", "least_change_taken_as_resolved": "12%"}, "Young's modulus": {"bar": "missed, with an error in a change of 21% (23% among films), against a bar of 11% and 64% for predicting no change", "least_change_taken_as_resolved": "26%"}, "refractive index": {"bar": "missed, with an error in a change of 4.1% among films, against a bar of 3.5% and 19% for predicting no change", "least_change_taken_as_resolved": "7%"}, "dielectric constant κ": {"bar": "missed, with an error in a change of 37% (45% among films), against a bar of 15% and 90% for predicting no change", "least_change_taken_as_resolved": "57%"}, "Tauc gap": {"bar": "missed, with an error in a change of 23%, against a bar of 9% and 39% for predicting no change", "least_change_taken_as_resolved": "26%"}, "mean bond length": {"bar": "missed, with an error in a change of 2.7% among films, against a bar of 2% and 22% for predicting no change", "least_change_taken_as_resolved": "4%"}, "mean coordination number": {"bar": "missed, with an error in a change of 13% (15% among films), against a bar of 10% and 69% for predicting no change", "least_change_taken_as_resolved": "17%"}}}, "known_limit": "In the comparison with measurements, five of nine films with much La or Zr had a calculated κ of 1.6 to 1.8 times the measured one, though two of LaLuO₃ had a third too little. So a rise in κ that comes from adding either may not be real.", "atoms_in_the_cell": {"Nb": 2, "O": 68, "Ta": 10, "Zr": 19}, "density_g_per_cm3": 6.239, "youngs_modulus_gpa": 101.058, "mean_coordination": 6.194, "mean_bond_length_angstrom": 2.075, "formation_energy_ev_per_atom": -3.374, "bulk_modulus_gpa": 70.583, "shear_modulus_gpa": 40.059, "failures": [], "structure_from_the_learned_potential": {"cubic_cell_side_angstrom": 10.898, "positions_angstrom": {"Nb": [[6.84, 9.109, 4.837], [2.29, 3.817, 9.319]], "O": [[4.58, 2.038, 4.049], [1.047, 2.348, 10.177], [7.466, 6.793, 10.038], [10.105, 3.174, 4.836], [9.137, 7.651, 8.365], [7.881, 4.968, 3.847], [3.136, 4.289, 4.944], [5.388, 9.33, 2.27], [2.66, 7.636, 6.636], [9.815, 5.28, 8.8], [2.564, 8.738, 0.746], [6.229, 9.732, 10.425], [4.813, 10.081, 8.374], [4.241, 1.548, 6.701], [3.376, 7.569, 3.209], [8.934, 3.022, 10.298], [0.24, 8.979, 2.601], [6.434, 1.536, 9.69], [6.718, 6.31, 1.59], [10.777, 6.316, 6.417], [3.572, 2.658, 10.127], [9.848, 3.419, 1.942], [3.783, 5.326, 9.872], [6.412, 3.913, 0.74], [7.774, 9.721, 3.241], [7.134, 8.58, 6.683], [8.177, 10.077, 8.708], [1.711, 1.987, 4.605], [3.39, 4.22, 7.687], [2.048, 10.813, 7.064], [6.18, 1.057, 1.824], [8.501, 10.326, 5.525], [8.625, 0.752, 1.2], [6.896, 0.873, 7.001], [5.338, 7.149, 8.941], [10.172, 0.753, 4.007], [0.53, 1.379, 1.683], [7.466, 1.875, 4.605], [1.475, 2.657, 7.806], [2.604, 10.746, 2.288], [1.405, 4.788, 0.05], [2.234, 10.799, 9.838], [10.342, 0.414, 10.013], [2.422, 9.532, 4.457], [10.191, 0.452, 7.238], [4.248, 0.271, 0.404], [5.584, 10.549, 4.752], [5.343, 6.339, 6.645], [5.193, 5.224, 3.498], [8.81, 2.922, 7.283], [3.726, 2.3, 1.759], [1.343, 6.745, 1.799], [2.96, 7.859, 9.288], [1.647, 5.696, 8.546], [9.441, 5.777, 0.979], [0.292, 7.286, 10.184], [6.067, 7.514, 4.188], [4.672, 7.49, 0.515], [3.848, 5.499, 1.588], [1.48, 3.833, 2.653], [10.579, 5.672, 3.437], [8.806, 7.84, 4.608], [10.87, 9.205, 5.473], [8.767, 8.927, 0.883], [0.432, 8.735, 7.824], [7.909, 5.712, 6.426], [6.807, 4.751, 8.832], [5.884, 3.513, 5.997]], "Ta": [[0.159, 6.835, 8.207], [5.0, 7.003, 2.478], [1.76, 9.223, 6.175], [9.954, 1.674, 0.4], [0.329, 5.166, 1.765], [0.271, 2.361, 3.529], [2.088, 8.873, 2.575], [6.486, 10.867, 8.659], [8.518, 3.972, 8.737], [5.793, 1.677, 5.568]], "Zr": [[7.076, 6.897, 7.932], [7.175, 10.102, 1.269], [9.742, 9.619, 3.831], [2.831, 2.792, 6.218], [9.228, 7.468, 10.654], [4.554, 0.312, 2.785], [2.46, 6.695, 0.001], [4.119, 9.356, 10.173], [5.729, 5.852, 10.615], [7.984, 4.638, 1.922], [9.032, 1.551, 5.735], [2.348, 1.16, 0.506], [9.367, 9.464, 7.207], [5.361, 2.187, 0.321], [3.69, 6.392, 7.884], [9.414, 6.009, 4.994], [3.59, 3.938, 3.078], [0.891, 0.782, 8.555], [6.214, 5.258, 5.246]]}}, "structure_relaxed_by_dft": {"cubic_cell_side_angstrom": 10.863, "positions_angstrom": {"Nb": [[6.795, 9.065, 4.85], [2.292, 3.781, 9.286]], "O": [[4.469, 1.992, 4.131], [1.029, 2.317, 10.132], [7.436, 6.874, 9.998], [10.03, 3.215, 4.796], [9.152, 7.623, 8.298], [7.837, 4.967, 3.863], [3.154, 4.293, 4.943], [5.322, 9.252, 2.301], [2.647, 7.609, 6.591], [9.816, 5.277, 8.748], [2.549, 8.707, 0.719], [6.213, 9.702, 10.403], [4.831, 10.025, 8.322], [4.287, 1.541, 6.801], [3.337, 7.47, 3.214], [8.948, 2.982, 10.194], [0.238, 8.932, 2.588], [6.422, 1.528, 9.66], [6.699, 6.312, 1.583], [10.819, 6.283, 6.37], [3.572, 2.646, 10.113], [9.808, 3.424, 1.904], [3.779, 5.298, 9.826], [6.411, 3.892, 0.755], [7.704, 9.692, 3.26], [7.084, 8.609, 6.711], [8.201, 10.013, 8.725], [1.684, 1.998, 4.595], [3.396, 4.184, 7.661], [2.062, 10.833, 6.972], [6.119, 1.035, 1.891], [8.479, 10.281, 5.489], [8.567, 0.755, 1.177], [6.944, 0.859, 6.983], [5.301, 7.129, 8.917], [10.114, 0.757, 3.978], [0.527, 1.401, 1.681], [7.413, 1.85, 4.567], [1.484, 2.634, 7.772], [2.549, 10.699, 2.255], [1.386, 4.743, 0.046], [2.281, 10.757, 9.782], [10.36, 0.333, 10.016], [2.508, 9.51, 4.408], [10.152, 0.467, 7.215], [4.245, 0.263, 0.429], [5.535, 10.505, 4.775], [5.342, 6.337, 6.622], [5.183, 5.198, 3.461], [8.761, 2.946, 7.208], [3.693, 2.285, 1.783], [1.337, 6.728, 1.784], [2.937, 7.834, 9.224], [1.655, 5.655, 8.55], [9.393, 5.776, 0.904], [0.306, 7.274, 10.138], [6.042, 7.469, 4.195], [4.652, 7.482, 0.498], [3.854, 5.481, 1.541], [1.439, 3.865, 2.669], [10.444, 5.71, 3.361], [8.768, 7.826, 4.685], [0.004, 9.208, 5.412], [8.737, 8.89, 1.0], [0.462, 8.75, 7.778], [7.892, 5.664, 6.453], [6.793, 4.771, 8.864], [5.869, 3.488, 5.997]], "Ta": [[0.195, 6.832, 8.161], [4.984, 6.996, 2.458], [1.784, 9.22, 6.115], [9.932, 1.654, 0.375], [0.297, 5.161, 1.709], [0.245, 2.373, 3.512], [2.081, 8.793, 2.549], [6.503, 10.809, 8.639], [8.502, 3.983, 8.675], [5.767, 1.644, 5.583]], "Zr": [[7.044, 6.903, 7.907], [7.129, 10.072, 1.298], [9.686, 9.586, 3.787], [2.863, 2.744, 6.192], [9.203, 7.515, 10.611], [4.476, 0.285, 2.835], [2.443, 6.673, 10.832], [4.097, 9.334, 10.114], [5.708, 5.838, 10.574], [7.952, 4.652, 1.932], [8.977, 1.549, 5.706], [2.347, 1.143, 0.52], [9.35, 9.435, 7.163], [5.357, 2.165, 0.346], [3.681, 6.357, 7.834], [9.402, 5.962, 5.007], [3.544, 3.953, 3.064], [0.904, 0.747, 8.519], [6.185, 5.228, 5.222]]}}, "run_times": ["melt and quench on the learned potential PET-MAD-S 1.6 (with VASP's single points, to correct its pressure), 6 runs (99 atoms): 7,090 to 7,697 s each on 4 vCPUs (AMD EPYC).", "r²SCAN+rVV10 relaxation in VASP, 6 runs (99 atoms): 377 to 1,025 s each on 16 vCPUs (AMD EPYC, Intel Xeon).", "r²SCAN response to a field in VASP, 4 runs (99 atoms): 1,644 to 1,922 s each on 16 vCPUs (AMD EPYC).", "r²SCAN+rVV10 force constants in VASP, 4 runs (99 atoms): 458 to 792 s each on 16 vCPUs (AMD EPYC, Intel Xeon).", "r²SCAN+rVV10 elastic constants in VASP, 6 runs (99 atoms): 741 to 1,479 s each on 16 vCPUs (AMD EPYC, Intel Xeon).", "HSE06 levels in VASP, 4 runs (99 atoms): 213 to 729 s each on 16 vCPUs (AMD EPYC).", "r²SCAN optical spectrum in VASP, 4 runs (99 atoms): 616 to 1,154 s each on 16 vCPUs (AMD EPYC, Intel Xeon)."]}